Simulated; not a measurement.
{"formula": "Al3Te4", "space_group": "R-3m", "property": "electric field gradients and quadrupole couplings", "method": {"name": "r²SCAN+rVV10", "program": "dft", "known_error": "In our tests on 74 crystals, 83 quadrupole couplings of various elements lay typically 10% from the measured ones, and within 25% four times in five, though small ones can be far off."}, "notes": ["The gradients are for atoms at rest. Vzz is the tensor's principal value of largest size. A coupling is the size of eQVzz/h, for the isotope's tabulated quadrupole moment Q (Stone, IAEA, INDC(NDS)-0833, 2021). A site's number counts its element's sites in the structure's order.", "Spin–orbit coupling is left out, which can move the gradients at and beside Te. In our tests it moved some heavy elements' by next to nothing, and Bi's in Bi₂Se₃ by over half."], "caution": "Some of these results are doubtful; see the notes after them.", "values": {"sites": {"Al1": {"Vzz_1e21_V_per_m2": 0.24, "asymmetry": 0.0, "Vzz_axis": "along c", "isotope": "27Al", "quadrupole_coupling_size_MHz": 0.838, "highest_NQR_line_MHz": 0.251}, "Al2": {"Vzz_1e21_V_per_m2": 1.02, "asymmetry": 0.0, "Vzz_axis": "along c", "isotope": "27Al", "quadrupole_coupling_size_MHz": 3.63, "highest_NQR_line_MHz": 1.09}, "Te1": {"Vzz_1e21_V_per_m2": -9.68, "asymmetry": 0.0}, "Te2": {"Vzz_1e21_V_per_m2": -2.91, "asymmetry": 0.0}}}, "structure": {"cell": {"a": 4.032, "c": 40.162}, "sites": [["Al", "3a", 0, 0, 0], ["Al", "6c", 0, 0, 0.4233], ["Te", "6c", 0, 0, 0.1232], ["Te", "6c", 0, 0, 0.2929]], "relaxed_in": "r²SCAN+rVV10", "starting_structure": "a calculated one from the Alexandria database"}, "ground_state": {"method": "r²SCAN+rVV10", "program": "dft", "energy_above_hull_meV_per_atom": 94, "magnetic_order": "none"}, "notes_on_the_results": {"notes": ["At Al1, a coarser mesh of k-points changes the gradient by 10%.", "By Löwdin's projections, Al1's p orbital along the axis of Vzz holds 0.60 electrons, and the two across it 0.61 each on average; Al2's p orbital along the axis of Vzz holds 0.62 electrons, and the two across it 0.63 each on average. These counts move charge from anions to cations, so they compare only between sites with like neighbours, and to about 0.03 electron. In our tests an imbalance of under 0.2 electron followed the gradient poorly.", "At Te1 and Te2, a coarser mesh of k-points may change the gradient by up to a quarter, or by 0.04 × 10²¹ V/m² where it is small."]}, "run_times": {"this_property": ["r²SCAN+rVV10 single point with electric field gradients, 2 runs (7 atoms): 5 s (1,024 k-points) and 20 s (2,000 k-points) on 16 vCPUs.", "r²SCAN+rVV10 single point (7 atoms, 432 k-points): 21 s on 4 vCPUs (Intel Xeon).", "Together these used 8.1 vCPU-minutes."]}}